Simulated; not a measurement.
{"formula": "CdTiSiO5", "space_group": "C2/c", "property": "relaxed structure and formation energy", "method": {"name": "r²SCAN", "program": "dft", "known_error": "On oxides and halides in our tests, it missed measured formation enthalpies by 0.07 eV per atom and volumes by 1% on average. Its competing phases and elements may have used any of our builds. Put on one zero, their energies agreed within 0.13 meV per atom in nine of ten, but about one magnetic run in fifty ended in another state."}, "notes": ["A learned potential took the relaxation's first steps, and DFT finished it. No distortion of lower symmetry was looked for, except any that an order of spins or orbitals brings, so the crystal may be unstable against one.", "The hull is built from a list of measured and predicted phases of these elements, in the same method. Most of those were relaxed by a learned potential and then loosely by DFT, which in a few left the potential's cell as it was.", "In our tests the cohesive energies of 22 transition metals missed by 0.4 eV per atom on average, and a compound carries its elements' errors in proportion.", "A label such as O1 counts that element's sites, in the structure's order.", "The formation energy is relative to hcp Cd, ω-Ti (lower in r²SCAN than its usual form), diamond Si and O₂ molecules.", "Our list of phases has no other structure of this formula, so none was compared.", "In a wide-gap oxide of Ti, V, Nb, Ta, Mo or W, the gap in r²SCAN is typically 0 to 15% below the measured edge of absorption, by our tests."], "values": {"formation_energy_eV_per_atom": -2.719, "energy_above_hull_meV_per_atom": 7, "cohesive_energy_eV_per_atom": 5.8, "band_gap_eV": 3.02, "gap_is_direct": false, "least_direct_gap_eV": 3.12, "density_g_per_cm3": 4.88, "volume_Å3_per_atom": 11.41, "magnetic_order": "none", "dimensions_of_bonding": 3, "is_polar": false, "nearest_neighbours_Å": {"Si–O": 1.63, "Ti–O": 1.88, "Cd–O": 2.2}, "neighbours": {"Cd": "7 O at 2.20 to 2.64 Å", "Ti": "6 O (2 at 1.88, 2 at 1.97 and 2 at 2.01 Å) [TiO₆ octahedron]", "Si": "4 O (2 at 1.63 and 2 at 1.64 Å) [SiO₄ tetrahedron, angles 103 to 113°]", "O1": "2 Ti at 1.88 Å (141° apart) and 1 Cd at 2.20 Å", "O2": "1 Si at 1.64 Å, 1 Ti at 2.01 Å (Si–O–Ti 128°) and 2 Cd at 2.40 and 2.64 Å", "O3": "1 Si at 1.63 Å, 1 Ti at 1.97 Å (Si–O–Ti 141°) and 1 Cd at 2.37 Å"}, "shortest_distances_of_other_pairs_Å": {"Cd–Si": 3.01, "Ti–Si": 3.28, "Cd–Ti": 3.35, "Ti–Ti": 3.55, "Si–Si": 3.91, "Cd–Cd": 3.96}, "lowest_mixture_of_other_formulas": [{"formula": "CdSiO3", "space_group": "P2_1/c", "share_of_atoms": 0.625, "formation_energy_eV_per_atom": -2.365, "structure_is_from": "the Materials Project"}, {"formula": "TiO2", "space_group": "I4_1/amd", "share_of_atoms": 0.375, "formation_energy_eV_per_atom": -3.326, "structure_is_from": "the Materials Project"}], "energy_above_that_mixture_meV_per_atom": 7}, "structure": {"cell": {"a": 6.561, "b": 8.603, "c": 7.091, "beta": 114.21}, "sites": [["Cd", "4e", 0, 0.3298, 0.25], ["Ti", "4a", 0, 0, 0], ["Si", "4e", 0, 0.6797, 0.25], ["O", "4e", 0, 0.0739, 0.25], ["O", "8f", 0.1041, 0.2118, 0.6217], ["O", "8f", 0.1848, 0.4379, 0.911]], "relaxed_in": "r²SCAN", "before_relaxation": {"source": "a calculated one from the Alexandria database", "space_group": "C2/c", "cell": {"a": 6.714, "b": 8.669, "c": 7.209, "beta": 114.72}, "sites": [["Cd", "4e", 0, 0.3277, 0.25], ["Ti", "4a", 0, 0, 0], ["Si", "4e", 0, 0.678, 0.25], ["O", "4e", 0, 0.0714, 0.25], ["O", "8f", 0.0969, 0.2137, 0.6179], ["O", "8f", 0.1866, 0.4407, 0.906]]}}, "notes_on_the_results": {"notes": ["Through its 7 O, Cd shares edges with 2 Cd, 4 Ti and 1 Si, and corners with 4 Si. Through its 6 O, Ti shares edges with 4 Cd, and corners with 2 Ti (Ti–O–Ti 141°) and 4 Si. Through its 4 O, Si shares an edge with 1 Cd, and corners with 4 Cd and 4 Ti.", "The TiO₂ in the mixture lies 14 meV per atom below its usual form, which is in space group P4_2/mnm (COD 9001681).", "The relaxed crystal is itself among the listed phases, one from Alexandria.", "No moments survive from a start with parallel spins.", "The band gap is indirect, from the zone-boundary point k = (0.5, 0.5, −0.5) to Γ. The least direct gap lies at Γ. Here k is in the reciprocal axes of the conventional cell."]}, "run_times": {"relaxation_and_ground_state": ["The learned potential PET-MAD, first guess at the structure, which DFT may not use (16 atoms): 12 s on 4 vCPUs (AMD EPYC).", "r²SCAN single point (16 atoms, 48 k-points, spin-polarised): 23 s on 4 vCPUs (Intel Xeon).", "r²SCAN single point (16 atoms, 245 k-points): 7 s on 16 vCPUs (AMD EPYC).", "r²SCAN relaxation (16 atoms, 48 k-points, 5 steps): 7 s on 16 vCPUs (Intel Xeon).", "r²SCAN single point with band energies (16 atoms, 48 k-points, bands at 109 k-points): 4 s on 16 vCPUs (AMD EPYC).", "r²SCAN single point with band energies (16 atoms, 48 k-points, bands at 27 k-points): 9 s on 4 vCPUs (Intel Xeon).", "Together these used 7.7 vCPU-minutes."]}}